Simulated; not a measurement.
{"subject": "A step of wet etching: the Ti–O bond of Ti(OH)₂F–OTi(OH)₃, attacked in water by HF₂⁻, with 3 further water molecules", "context": "The cluster is a free molecule that stands for one site of TiO₂, with no lattice to hold it. A metal starts with at most four neighbours here, fewer than it has in many solids, and so may react far more easily than its film. Its levels include its uptake of water, which is taken to be fast, so they aren't like for like with a nonmetal's. It can take up only the case's own few waters, which it shares with any second metal, so it may still have too few. The etchant is met in buffered and dilute HF. Clusters and etchants are crossed systematically, so this needn't be a workable etch, and one step's rate isn't a film's etch rate.", "cluster_smiles": "[OH][Ti]([OH])([OH])[O:2][Ti:1]([OH])([OH])[F]", "etchant_smiles": "[F-:3].F", "numbered_atoms": "1 is the centre, 2 leaves it, and 3 or an atom like it attacks. Protons on N, O, S and halogens are free to move, so the names are of the starting forms.", "total_charge": -1, "method": {"search": "A learned potential (OrbMol-v2), with a correction for the solvent that we fitted to DFT, searched at random for the complexes, intermediates and saddles, with protons passing directly or by way of the other molecules. It kept only paths on which the named etchant breaks the named bond, though a water may bind the centre too, and which leave the cluster's other bonds whole. So an attack by another of the molecules, on another bond or on a capping group may be faster. It also left out structures with a further bridge to a metal, which can be much lower. Most of that search ran on a quicker network that we taught to copy the potential, which then refined the lowest. A second search tried more of the waters on each metal, and other ways of sharing them and their protons, at the minima and saddles of the likelier paths, and a third did so again at those that then seemed to decide the barrier. DFT converged those that seemed clearly lower, and ωB97M-V chose among them. B3LYP-D4 binds each of a metal's ligands about 10 kJ/mol more weakly than ωB97M-V. That, and its liking for H₃O⁺, were then allowed for in choosing those forms, the paths and the side wells. All structures are closed shells, so no path by way of radicals, or of the solid's own electrons and holes, was searched.", "structures_and_vibrations": "B3LYP-D4 in PySCF, in a C-PCM continuum of water with SMD's radii (but at least 2 Å for metals), then converged the lowest candidates, followed each saddle downhill to both its ends by relaxations in short steps, and gave the vibrations, by differences of its forces. Its basis is def2-SVP on H to F, and def2-TZVP on heavier atoms without the main groups' f functions, with diffuse functions on N, chalcogens and halogens. Every structure, vibration and energy here is from DFT or beyond. ", "energies": "Final energies are single points by PySCF, in the def2-TZVPD basis with density fitting, in SMD's continuum of water at 25 °C, with SMD18's radii for Br and I and at least 2 Å for each metal. Elements past Kr have def2's scalar-relativistic core potentials, and there is no other relativity, no spin–orbit coupling and no counterpoise correction. The second continuum is C-PCM, with 1.2 times the van der Waals radii (1.32 Å for H, and at least 2.4 Å for metals) and no surface tensions. The values in a vacuum are on the same structures. There most ions with two or more negative charges don't bind their last electrons, which only the basis holds in. CCSD(T) is a composite estimate of its basis limit in a vacuum, with ωB97M-V's solvation energy added: Hartree–Fock in quadruple zeta, MP2's correlation extrapolated from triple and quadruple zeta (both by PySCF), and Psi4's DLPNO-CCSD(T) less its local MP2 in triple zeta, with its normal cut-offs, but for a tight one on pairs and looser ones on triples. The bases are jun-cc-pV(n+d)Z for H, B to F and Al to Cl, cc-pwCVnZ for the d block, and aug-cc-pwCVnZ less its highest diffuse shell for the heavier p block, with core potentials from Cu on. The d block's outer cores and the heavier p block's d shells are correlated, and other cores are frozen. On 14 small reactions of ours, the local approximation was 0.014 eV (0.6% of their mean size) from canonical CCSD(T) on average, and at most 0.04 eV (3%), and bound every complex a little too weakly.", "charges_and_bond_orders": "Charges, Wiberg's bond orders (both in intrinsic atomic orbitals) and frontier levels are ωB97M-V's in SMD. Atoms are numbered by their lines in that point's own structure, and angles are in degrees.", "free_energies": "A free energy adds to each method's energy the zero-point and thermal terms of a rigid rotor and harmonic oscillator, with Grimme's free-rotor entropy for soft modes, at 1 mol/L. Each state is the lowest arrangement that was found for it, with no symmetry number or entropy of conformers, so values are for one bond. Changes of conformer and of hydrogen bonds, the moves of protons away from an intermediate's centre or within the reactants' and products' complexes, and a metal's uptake of water are all taken to be fast.", "barriers_and_rates": "The barrier is the largest rise in free energy along the path, from the separate reactants, their complex, or any intermediate that is reached before that rise's top. B3LYP-D4, with estimated thermal terms, judges which minima off the path are so reached. But where such a minimum seemed deep enough to raise the barrier, and its way in lay within about 30 kJ/mol of that top, ωB97M-V at 25 °C settles it for all methods. Every method's barrier is along the path that is lowest by ωB97M-V, which needn't be its own lowest. Rates are Eyring's, with no tunnelling or recrossing. The continuum is that of pure water at 25 °C at every temperature, which is a rough stand-in for a hot or concentrated bath, and its own entropy is counted in the energy. Bringing molecules together costs a gas's entropy here, so a barrier from the separate reactants probably grows too fast with temperature, by roughly 15 kJ/mol in 100 K, and these rates give no reliable activation energy."}, "known_errors": "These calculations missed their check against measurements, in every method. On 31 measured rates of molecules in water, ωB97M-V's barriers are 13 kJ/mol (17%) off on average, which is over a hundredfold in rate. It orders 49 of 53 clearly different pairs of molecules' rates rightly, but its differences are about as far off as the measured ones are large. Against 19 etch rates of Si, Ge and their compounds, each taken as one site's barrier, it's 27 kJ/mol (30%) off, and orders only 16 of 21 clear pairs rightly, so it doesn't predict selectivities. Its 22 activation energies are 30 kJ/mol (51%) too low on average. No molecule tested an oxidation, fluoride's attack on Si, or any bond of Si or Ge but Si–O, and nothing tested HfO₂, ZrO₂, a low-k film or any III–V compound but AlN. For metals, ωB97M-V's barriers are 15 kJ/mol (29%) too low on average for eight exchanges on dissolved Al and Ga. Against nine etch rates of metals' oxides they are 44 (54%) too low, and order only 8 of 14 clear pairs rightly. In our own tests, three new searches in place of the one, with an earlier and less thorough way of following them up, moved 102 barriers by 4 kJ/mol (6%) on average, 13 of them by over 10, and by at most 26. Converging and vibrating the structures again in a triple-zeta basis on every atom moved 21 smaller cases' barriers by 1.2 kJ/mol (1.4%) on average, and by at most 4. The forces leave out the grid's response. Adding it, on a finer grid, moved 34 structures' free energies by 0.3 kJ/mol on average (0.4% of a typical barrier), and by at most 3.", "separate_reactants": {"about": "The zero of every level is the cluster alone at 1 mol/L, and the etchant together with its waters at 1 mol/L, each in the continuum. Its metal has taken up no more water there, so the other levels include any that it then binds. The etchant's waters are arranged as in a further search, for forms with fewer hydrogen bonds, whose softer vibrations lower the free energy. ", "cluster": {"centre": "Ti6", "centre's_charge": 1.58, "centre's_neighbours": [{"atoms": "Ti6–O5", "group": "O(Ti), which leaves", "length_ang": 1.784, "bond_order": 1.05, "charge": -0.74, "hydrogen_bonds_accepted": 0}, {"atoms": "Ti6–O7", "group": "OH", "length_ang": 1.8, "bond_order": 1.02, "charge": -0.77, "hydrogen_bonds_accepted": 0, "angle_from_the_leaving_atom": 112}, {"atoms": "Ti6–O8", "group": "OH", "length_ang": 1.827, "bond_order": 0.93, "charge": -0.79, "hydrogen_bonds_accepted": 1, "angle_from_the_leaving_atom": 105}, {"atoms": "Ti6–F9", "group": "F", "length_ang": 1.811, "bond_order": 0.76, "charge": -0.53, "hydrogen_bonds_accepted": 0, "angle_from_the_leaving_atom": 110}], "highest_filled_eV": -11.323, "lowest_empty_eV": 0.378}, "etchant_with_its_waters": {"molecules": "HF₂⁻ + 3 H₂O", "highest_filled_eV": -11.33, "imaginary_modes_counted_as_real_per_cm": ["52i"]}}, "mechanism": "binding first: the metal takes a new group, beside its waters or in place of one, and the bond breaks afterwards", "lowest_path_found": [{"point": "the reactants' complex", "molecules": "Ti₂H₁₁O₉F + HF₂⁻", "free_energy_at_25_C_kJ_per_mol": {"ωB97M-V": -2.5, "PBE0-D3(BJ)": 9.3, "r²SCAN-D4": -10.7, "LC-ωPBE-D3(BJ)": 9.8, "ωB97M-V in C-PCM": -23.4}, "energy_without_thermal_terms_by_ωB97M-V_kJ_per_mol": -93.8, "centre": "Ti6", "centre's_charge": 1.51, "centre's_neighbours": [{"atoms": "Ti6–O5", "group": "O(Ti), which leaves", "length_ang": 1.849, "bond_order": 0.89, "charge": -0.75, "hydrogen_bonds_accepted": 0}, {"atoms": "Ti6–O7", "group": "OH", "length_ang": 1.845, "bond_order": 0.95, "charge": -0.79, "hydrogen_bonds_accepted": 0, "angle_from_the_leaving_atom": 96}, {"atoms": "Ti6–O8", "group": "OH₂", "length_ang": 2.156, "bond_order": 0.32, "charge": -0.73, "hydrogen_bonds_accepted": 0, "angle_from_the_leaving_atom": 86}, {"atoms": "Ti6–F9", "group": "F", "length_ang": 1.878, "bond_order": 0.63, "charge": -0.59, "hydrogen_bonds_accepted": 0, "angle_from_the_leaving_atom": 163}, {"atoms": "Ti6–O13", "group": "OH", "length_ang": 1.888, "bond_order": 0.79, "charge": -0.8, "hydrogen_bonds_accepted": 1, "angle_from_the_leaving_atom": 95}, {"atoms": "Ti6–O14", "group": "OH₂", "length_ang": 2.285, "bond_order": 0.23, "charge": -0.74, "hydrogen_bonds_accepted": 0, "angle_from_the_leaving_atom": 88}]}, {"point": "saddle 1", "what": "Between the two ends of its descents, Ti6–F10 forms.", "unstable_mode_per_cm": "75i", "that_mode_mostly_changes": ["Ti6–F10"], "free_energy_at_25_C_kJ_per_mol": {"ωB97M-V": 8.5, "PBE0-D3(BJ)": 19.4, "r²SCAN-D4": -2.3, "LC-ωPBE-D3(BJ)": 20.7, "ωB97M-V in C-PCM": -9.1}, "energy_without_thermal_terms_by_ωB97M-V_kJ_per_mol": -78.2, "centre": "Ti6", "centre's_charge": 1.52, "centre's_neighbours": [{"atoms": "Ti6–O5", "group": "O(Ti), which leaves", "length_ang": 1.758, "bond_order": 1.14, "charge": -0.76, "hydrogen_bonds_accepted": 0}, {"atoms": "Ti6–O7", "group": "OH", "length_ang": 1.847, "bond_order": 0.89, "charge": -0.84, "hydrogen_bonds_accepted": 0, "angle_from_the_leaving_atom": 115}, {"atoms": "Ti6–O8", "group": "OH", "length_ang": 1.812, "bond_order": 0.98, "charge": -0.82, "hydrogen_bonds_accepted": 0, "angle_from_the_leaving_atom": 113}, {"atoms": "Ti6–F9", "group": "F", "length_ang": 1.824, "bond_order": 0.74, "charge": -0.54, "hydrogen_bonds_accepted": 0, "angle_from_the_leaving_atom": 106}, {"atoms": "Ti6–F10", "group": "F", "length_ang": 2.862, "bond_order": 0.06, "charge": -0.62, "hydrogen_bonds_accepted": 2, "angle_from_the_leaving_atom": 76}]}, {"point": "intermediate 1", "what": "an intermediate with the bond whole, and a new group other than water on the metal", "molecules": "Ti₂H₁₀O₈F₂ + F⁻ + H₂O", "free_energy_at_25_C_kJ_per_mol": {"ωB97M-V": -37.0, "PBE0-D3(BJ)": -25.4, "r²SCAN-D4": -50.4, "LC-ωPBE-D3(BJ)": -25.3, "ωB97M-V in C-PCM": -59.1}, "energy_without_thermal_terms_by_ωB97M-V_kJ_per_mol": -140.9, "centre": "Ti6", "centre's_charge": 1.54, "centre's_neighbours": [{"atoms": "Ti6–O5", "group": "O(Ti), which leaves", "length_ang": 1.818, "bond_order": 0.98, "charge": -0.74, "hydrogen_bonds_accepted": 0}, {"atoms": "Ti6–O7", "group": "OH", "length_ang": 1.861, "bond_order": 0.88, "charge": -0.78, "hydrogen_bonds_accepted": 1, "angle_from_the_leaving_atom": 97}, {"atoms": "Ti6–O8", "group": "OH₂", "length_ang": 2.16, "bond_order": 0.32, "charge": -0.74, "hydrogen_bonds_accepted": 0, "angle_from_the_leaving_atom": 87}, {"atoms": "Ti6–F9", "group": "F", "length_ang": 1.842, "bond_order": 0.72, "charge": -0.55, "hydrogen_bonds_accepted": 0, "angle_from_the_leaving_atom": 98}, {"atoms": "Ti6–F11", "group": "F", "length_ang": 1.886, "bond_order": 0.61, "charge": -0.6, "hydrogen_bonds_accepted": 0, "angle_from_the_leaving_atom": 162}, {"atoms": "Ti6–O13", "group": "OH₂", "length_ang": 2.21, "bond_order": 0.28, "charge": -0.74, "hydrogen_bonds_accepted": 0, "angle_from_the_leaving_atom": 84}]}, {"point": "saddle 2", "what": "Between the two ends of its descents, Ti6–F11 forms.", "unstable_mode_per_cm": "92i", "that_mode_mostly_changes": ["Ti6–F11"], "free_energy_at_25_C_kJ_per_mol": {"ωB97M-V": -12.2, "PBE0-D3(BJ)": -10.1, "r²SCAN-D4": -26.9, "LC-ωPBE-D3(BJ)": -6.3, "ωB97M-V in C-PCM": -24.9}, "energy_without_thermal_terms_by_ωB97M-V_kJ_per_mol": -100.2, "centre": "Ti6", "centre's_charge": 1.56, "centre's_neighbours": [{"atoms": "Ti6–O5", "group": "O(Ti), which leaves", "length_ang": 1.83, "bond_order": 0.9, "charge": -0.75, "hydrogen_bonds_accepted": 0}, {"atoms": "Ti6–O7", "group": "OH₂", "length_ang": 2.099, "bond_order": 0.38, "charge": -0.74, "hydrogen_bonds_accepted": 0, "angle_from_the_leaving_atom": 88}, {"atoms": "Ti6–O8", "group": "OH", "length_ang": 1.8, "bond_order": 1.08, "charge": -0.73, "hydrogen_bonds_accepted": 0, "angle_from_the_leaving_atom": 105}, {"atoms": "Ti6–F9", "group": "F", "length_ang": 1.859, "bond_order": 0.67, "charge": -0.55, "hydrogen_bonds_accepted": 1, "angle_from_the_leaving_atom": 93}, {"atoms": "Ti6–F10", "group": "F", "length_ang": 1.847, "bond_order": 0.69, "charge": -0.56, "hydrogen_bonds_accepted": 0, "angle_from_the_leaving_atom": 149}, {"atoms": "Ti6–F11", "group": "F", "length_ang": 2.97, "bond_order": 0.06, "charge": -0.66, "hydrogen_bonds_accepted": 3, "angle_from_the_leaving_atom": 78}]}, {"point": "intermediate 2", "what": "an intermediate with the bond whole, and a new group other than water on the metal", "molecules": "Ti₂H₁₀O₈F₃⁻ + H₂O", "free_energy_at_25_C_kJ_per_mol": {"ωB97M-V": -67.6, "PBE0-D3(BJ)": -41.7, "r²SCAN-D4": -72.3, "LC-ωPBE-D3(BJ)": -50.3, "ωB97M-V in C-PCM": -84.8}, "energy_without_thermal_terms_by_ωB97M-V_kJ_per_mol": -159.7, "centre": "Ti6", "centre's_charge": 1.53, "centre's_neighbours": [{"atoms": "Ti6–O5", "group": "O(Ti), which leaves", "length_ang": 1.751, "bond_order": 1.25, "charge": -0.71, "hydrogen_bonds_accepted": 0}, {"atoms": "Ti6–O7", "group": "OH₂", "length_ang": 2.522, "bond_order": 0.14, "charge": -0.76, "hydrogen_bonds_accepted": 0, "angle_from_the_leaving_atom": 177}, {"atoms": "Ti6–O8", "group": "OH", "length_ang": 1.937, "bond_order": 0.68, "charge": -0.85, "hydrogen_bonds_accepted": 1, "angle_from_the_leaving_atom": 95}, {"atoms": "Ti6–F9", "group": "F", "length_ang": 1.91, "bond_order": 0.56, "charge": -0.59, "hydrogen_bonds_accepted": 1, "angle_from_the_leaving_atom": 99}, {"atoms": "Ti6–F10", "group": "F", "length_ang": 1.865, "bond_order": 0.66, "charge": -0.58, "hydrogen_bonds_accepted": 0, "angle_from_the_leaving_atom": 102}, {"atoms": "Ti6–F11", "group": "F", "length_ang": 1.932, "bond_order": 0.51, "charge": -0.61, "hydrogen_bonds_accepted": 1, "angle_from_the_leaving_atom": 98}]}, {"point": "saddle 3", "what": "Between the two ends of its descents, Ti6–O5 breaks.", "unstable_mode_per_cm": "45i", "that_mode_mostly_changes": ["O5–Ti6"], "free_energy_at_25_C_kJ_per_mol": {"ωB97M-V": -13.5, "PBE0-D3(BJ)": 12.6, "r²SCAN-D4": -14.4, "LC-ωPBE-D3(BJ)": -0.1, "ωB97M-V in C-PCM": -18.9}, "energy_without_thermal_terms_by_ωB97M-V_kJ_per_mol": -115.3, "centre": "Ti6", "centre's_charge": 1.61, "centre's_neighbours": [{"atoms": "Ti6–O5", "group": "O(Ti), which leaves", "length_ang": 3.294, "bond_order": 0.04, "charge": -0.73, "hydrogen_bonds_accepted": 0}, {"atoms": "Ti6–O7", "group": "OH", "length_ang": 1.816, "bond_order": 1.0, "charge": -0.77, "hydrogen_bonds_accepted": 0, "angle_from_the_leaving_atom": 173}, {"atoms": "Ti6–O8", "group": "OH", "length_ang": 1.891, "bond_order": 0.76, "charge": -0.81, "hydrogen_bonds_accepted": 1, "angle_from_the_leaving_atom": 69}, {"atoms": "Ti6–F9", "group": "F", "length_ang": 1.892, "bond_order": 0.58, "charge": -0.57, "hydrogen_bonds_accepted": 1, "angle_from_the_leaving_atom": 92}, {"atoms": "Ti6–F10", "group": "F", "length_ang": 1.86, "bond_order": 0.65, "charge": -0.55, "hydrogen_bonds_accepted": 1, "angle_from_the_leaving_atom": 68}, {"atoms": "Ti6–F11", "group": "F", "length_ang": 1.846, "bond_order": 0.71, "charge": -0.56, "hydrogen_bonds_accepted": 0, "angle_from_the_leaving_atom": 78}]}, {"point": "the products' complex", "molecules": "TiH₄O₃F₃⁻ + TiH₄O₄ + 2 H₂O", "free_energy_at_25_C_kJ_per_mol": {"ωB97M-V": -38.9, "PBE0-D3(BJ)": -28.3, "r²SCAN-D4": -46.4, "LC-ωPBE-D3(BJ)": -31.5, "ωB97M-V in C-PCM": -50.8}, "energy_without_thermal_terms_by_ωB97M-V_kJ_per_mol": -129.8, "centre": "Ti6", "centre's_charge": 1.5, "centre's_neighbours": [{"atoms": "Ti6–O5", "group": "OH(Ti), which leaves", "length_ang": 4.115, "bond_order": 0, "charge": -0.83, "hydrogen_bonds_accepted": 1}, {"atoms": "Ti6–O7", "group": "O", "length_ang": 1.689, "bond_order": 1.6, "charge": -0.74, "hydrogen_bonds_accepted": 2}, {"atoms": "Ti6–O8", "group": "OH₂", "length_ang": 2.186, "bond_order": 0.28, "charge": -0.73, "hydrogen_bonds_accepted": 0}, {"atoms": "Ti6–F9", "group": "F", "length_ang": 1.874, "bond_order": 0.62, "charge": -0.6, "hydrogen_bonds_accepted": 0}, {"atoms": "Ti6–F10", "group": "F", "length_ang": 1.864, "bond_order": 0.66, "charge": -0.59, "hydrogen_bonds_accepted": 0}, {"atoms": "Ti6–F11", "group": "F", "length_ang": 1.907, "bond_order": 0.55, "charge": -0.59, "hydrogen_bonds_accepted": 1}, {"atoms": "Ti6–O14", "group": "OH₂", "length_ang": 2.479, "bond_order": 0.14, "charge": -0.76, "hydrogen_bonds_accepted": 0}]}], "barrier": {"at_25_C_kJ_per_mol": {"ωB97M-V": 54.1, "PBE0-D3(BJ)": 54.3, "r²SCAN-D4": 57.9, "LC-ωPBE-D3(BJ)": 50.2, "ωB97M-V in C-PCM": 65.9}, "range_over_the_methods_kJ_per_mol": 15.7, "that_range_as_percent_of_ωB97M-V's_barrier": 29, "by_ωB97M-V_it_runs": "from intermediate 2 to saddle 3", "its_parts_by_ωB97M-V_kJ_per_mol": {"energy_in_a_vacuum": 27.4, "the_continuum": 17.0, "zero_point_energy": 6.0, "thermal_enthalpy": -3.8, "minus_T_times_entropy": 7.6}, "the_same_rise_by_the_structures'_B3LYP-D4_kJ_per_mol": 51.2}, "rates": [{"celsius": 25, "barrier_by_ωB97M-V_kJ_per_mol": 54.1, "log10_of_the_rate_per_second_with_1_mol_per_L_of_etchant": {"ωB97M-V": 3.3, "PBE0-D3(BJ)": 3.3, "r²SCAN-D4": 2.6, "LC-ωPBE-D3(BJ)": 4.0, "ωB97M-V in C-PCM": 1.3}}, {"celsius": 80, "barrier_by_ωB97M-V_kJ_per_mol": 55.5, "log10_of_the_rate_per_second_with_1_mol_per_L_of_etchant": {"ωB97M-V": 4.7, "PBE0-D3(BJ)": 4.6, "r²SCAN-D4": 4.1, "LC-ωPBE-D3(BJ)": 5.2, "ωB97M-V in C-PCM": 2.9}}], "another_path": {"mechanism": "binding first: the metal takes a new group, beside its waters or in place of one, and the bond breaks afterwards", "points": ["the reactants' complex", "saddle 1", "intermediate 1", {"point": "saddle 4", "what": "Between the two ends of its descents, H23 moves from O12 to O5.", "unstable_mode_per_cm": "863i", "that_mode_mostly_changes": ["O5–H23", "O12–H23"], "free_energy_at_25_C_kJ_per_mol": {"ωB97M-V": -4.1, "PBE0-D3(BJ)": -0.7, "r²SCAN-D4": -21.9, "LC-ωPBE-D3(BJ)": -1.0, "ωB97M-V in C-PCM": -14.1}, "energy_without_thermal_terms_by_ωB97M-V_kJ_per_mol": -101.0, "centre": "Ti6", "centre's_charge": 1.48, "centre's_neighbours": [{"atoms": "Ti6–O5", "group": "O(Ti), which leaves", "length_ang": 1.977, "bond_order": 0.54, "charge": -0.82, "hydrogen_bonds_accepted": 1}, {"atoms": "Ti6–O7", "group": "O", "length_ang": 1.663, "bond_order": 1.76, "charge": -0.72, "hydrogen_bonds_accepted": 1, "angle_from_the_leaving_atom": 106}, {"atoms": "Ti6–O8", "group": "OH₂", "length_ang": 2.121, "bond_order": 0.34, "charge": -0.74, "hydrogen_bonds_accepted": 0, "angle_from_the_leaving_atom": 82}, {"atoms": "Ti6–F9", "group": "F", "length_ang": 1.903, "bond_order": 0.56, "charge": -0.58, "hydrogen_bonds_accepted": 1, "angle_from_the_leaving_atom": 89}, {"atoms": "Ti6–F11", "group": "F", "length_ang": 1.871, "bond_order": 0.63, "charge": -0.6, "hydrogen_bonds_accepted": 0, "angle_from_the_leaving_atom": 145}], "other_changing_bonds": [{"atoms": "O5–H23", "length_ang": 1.216, "bond_order": 0.4}, {"atoms": "O12–H23", "length_ang": 1.208, "bond_order": 0.42}]}, {"point": "intermediate 3", "what": "an intermediate with the bond whole, and a new group other than water on the metal", "molecules": "Ti₂H₁₀O₈F₂ + F⁻ + H₂O", "free_energy_at_25_C_kJ_per_mol": {"ωB97M-V": -30.7, "PBE0-D3(BJ)": -5.9, "r²SCAN-D4": -30.4, "LC-ωPBE-D3(BJ)": -20.5, "ωB97M-V in C-PCM": -43.8}, "energy_without_thermal_terms_by_ωB97M-V_kJ_per_mol": -140.4, "centre": "Ti6", "centre's_charge": 1.44, "centre's_neighbours": [{"atoms": "Ti6–O5", "group": "OH(Ti), which leaves", "length_ang": 1.991, "bond_order": 0.5, "charge": -0.81, "hydrogen_bonds_accepted": 0}, {"atoms": "Ti6–O7", "group": "O", "length_ang": 1.653, "bond_order": 1.86, "charge": -0.74, "hydrogen_bonds_accepted": 0, "angle_from_the_leaving_atom": 105}, {"atoms": "Ti6–O8", "group": "OH₂", "length_ang": 2.145, "bond_order": 0.32, "charge": -0.74, "hydrogen_bonds_accepted": 0, "angle_from_the_leaving_atom": 83}, {"atoms": "Ti6–F9", "group": "F", "length_ang": 1.916, "bond_order": 0.54, "charge": -0.6, "hydrogen_bonds_accepted": 1, "angle_from_the_leaving_atom": 88}, {"atoms": "Ti6–F11", "group": "F", "length_ang": 1.876, "bond_order": 0.62, "charge": -0.61, "hydrogen_bonds_accepted": 0, "angle_from_the_leaving_atom": 147}]}, {"point": "saddle 5", "what": "Between the two ends of its descents, Ti6–F11 forms.", "unstable_mode_per_cm": "85i", "that_mode_mostly_changes": ["Ti6–F11"], "free_energy_at_25_C_kJ_per_mol": {"ωB97M-V": -6.7, "PBE0-D3(BJ)": 12.6, "r²SCAN-D4": -11.2, "LC-ωPBE-D3(BJ)": 0.9, "ωB97M-V in C-PCM": -22.4}, "energy_without_thermal_terms_by_ωB97M-V_kJ_per_mol": -104.8, "centre": "Ti6", "centre's_charge": 1.46, "centre's_neighbours": [{"atoms": "Ti6–O5", "group": "OH(Ti), which leaves", "length_ang": 2.042, "bond_order": 0.43, "charge": -0.81, "hydrogen_bonds_accepted": 0}, {"atoms": "Ti6–O7", "group": "O", "length_ang": 1.649, "bond_order": 1.88, "charge": -0.73, "hydrogen_bonds_accepted": 0, "angle_from_the_leaving_atom": 98}, {"atoms": "Ti6–O8", "group": "OH₂", "length_ang": 2.113, "bond_order": 0.35, "charge": -0.75, "hydrogen_bonds_accepted": 0, "angle_from_the_leaving_atom": 85}, {"atoms": "Ti6–F9", "group": "F", "length_ang": 1.912, "bond_order": 0.54, "charge": -0.59, "hydrogen_bonds_accepted": 1, "angle_from_the_leaving_atom": 86}, {"atoms": "Ti6–F10", "group": "F", "length_ang": 1.876, "bond_order": 0.63, "charge": -0.6, "hydrogen_bonds_accepted": 0, "angle_from_the_leaving_atom": 158}, {"atoms": "Ti6–F11", "group": "F", "length_ang": 2.825, "bond_order": 0.06, "charge": -0.69, "hydrogen_bonds_accepted": 2, "angle_from_the_leaving_atom": 82}]}, {"point": "intermediate 4", "what": "an intermediate with the bond whole, and a new group other than water on the metal", "molecules": "Ti₂H₁₀O₈F₃⁻ + H₂O", "free_energy_at_25_C_kJ_per_mol": {"ωB97M-V": -61.1, "PBE0-D3(BJ)": -32.3, "r²SCAN-D4": -59.6, "LC-ωPBE-D3(BJ)": -46.7, "ωB97M-V in C-PCM": -75.9}, "energy_without_thermal_terms_by_ωB97M-V_kJ_per_mol": -157.9, "centre": "Ti6", "centre's_charge": 1.48, "centre's_neighbours": [{"atoms": "Ti6–O5", "group": "OH(Ti), which leaves", "length_ang": 2.048, "bond_order": 0.43, "charge": -0.82, "hydrogen_bonds_accepted": 0}, {"atoms": "Ti6–O7", "group": "O", "length_ang": 1.681, "bond_order": 1.67, "charge": -0.76, "hydrogen_bonds_accepted": 1, "angle_from_the_leaving_atom": 97}, {"atoms": "Ti6–F9", "group": "F", "length_ang": 1.931, "bond_order": 0.51, "charge": -0.61, "hydrogen_bonds_accepted": 1, "angle_from_the_leaving_atom": 86}, {"atoms": "Ti6–F10", "group": "F", "length_ang": 1.881, "bond_order": 0.62, "charge": -0.61, "hydrogen_bonds_accepted": 0, "angle_from_the_leaving_atom": 159}, {"atoms": "Ti6–F11", "group": "F", "length_ang": 1.932, "bond_order": 0.51, "charge": -0.62, "hydrogen_bonds_accepted": 1, "angle_from_the_leaving_atom": 85}, {"atoms": "Ti6–O14", "group": "OH₂", "length_ang": 2.528, "bond_order": 0.12, "charge": -0.76, "hydrogen_bonds_accepted": 0, "angle_from_the_leaving_atom": 76}]}, {"point": "saddle 6", "what": "Between the two ends of its descents, Ti6–O5 breaks.", "unstable_mode_per_cm": "93i", "that_mode_mostly_changes": ["O5–Ti6"], "free_energy_at_25_C_kJ_per_mol": {"ωB97M-V": -17.6, "PBE0-D3(BJ)": -10.9, "r²SCAN-D4": -28.9, "LC-ωPBE-D3(BJ)": -9.0, "ωB97M-V in C-PCM": -34.9}, "energy_without_thermal_terms_by_ωB97M-V_kJ_per_mol": -105.4, "centre": "Ti6", "centre's_charge": 1.59, "centre's_neighbours": [{"atoms": "Ti6–O5", "group": "OH(Ti), which leaves", "length_ang": 2.939, "bond_order": 0.06, "charge": -0.81, "hydrogen_bonds_accepted": 0}, {"atoms": "Ti6–O7", "group": "OH", "length_ang": 1.933, "bond_order": 0.65, "charge": -0.81, "hydrogen_bonds_accepted": 2, "angle_from_the_leaving_atom": 82}, {"atoms": "Ti6–O8", "group": "OH", "length_ang": 1.778, "bond_order": 1.14, "charge": -0.74, "hydrogen_bonds_accepted": 0, "angle_from_the_leaving_atom": 172}, {"atoms": "Ti6–F9", "group": "F", "length_ang": 1.87, "bond_order": 0.64, "charge": -0.57, "hydrogen_bonds_accepted": 0, "angle_from_the_leaving_atom": 66}, {"atoms": "Ti6–F10", "group": "F", "length_ang": 1.856, "bond_order": 0.68, "charge": -0.57, "hydrogen_bonds_accepted": 0, "angle_from_the_leaving_atom": 79}, {"atoms": "Ti6–F11", "group": "F", "length_ang": 1.884, "bond_order": 0.59, "charge": -0.56, "hydrogen_bonds_accepted": 1, "angle_from_the_leaving_atom": 82}]}, "the products' complex"], "barrier_at_25_C_kJ_per_mol": {"ωB97M-V": 63.5, "PBE0-D3(BJ)": 54.3, "r²SCAN-D4": 61.1, "LC-ωPBE-D3(BJ)": 51.1, "ωB97M-V in C-PCM": 70.7}}, "net_reaction": {"about": "That bond's reaction with the neutral reagent, between separate molecules in the continuum with no explicit water, each at 1 mol/L but for water, which is pure. Against eight measured equilibria, ωB97M-V's net reactions are 28 kJ/mol (109%) too favourable for the four in which HF replaces a borate's OH, and 6 (47%) off on average for the rest. Against the NBS tables (Wagman et al., J. Phys. Chem. Ref. Data 11, Suppl. 2, 1982), ωB97M-V in SMD hydrates a lone HF 14 kJ/mol (43%) too weakly, and a water 4 kJ/mol (16%) too strongly, which by itself makes the side with HF too high.", "smiles": "F + [OH][Ti]([OH])([OH])[O][Ti]([OH])([OH])[F] >> [OH][Ti]([OH])([F])[F] + [OH][Ti]([OH])([OH])[OH]", "free_energy_at_25_C_kJ_per_mol": {"ωB97M-V": -34.2, "PBE0-D3(BJ)": -30.1, "r²SCAN-D4": -33.7, "LC-ωPBE-D3(BJ)": -36.3, "CCSD(T)": -23.3, "ωB97M-V in C-PCM": -32.1}, "energy_without_thermal_terms_by_ωB97M-V_kJ_per_mol": -10.6}, "other_saddles_or_held_points": {"about": "These are the structures' own B3LYP-D4 energies, with no thermal terms, above the reactants' complex. None is on the paths above.", "list": [{"between": ["intermediate 2", "a side reaction's product"], "is_a_saddle": true, "energy_kJ_per_mol": -27.3, "changing_bonds_ang": ["Ti–F 2.85", "O–H 1.26", "O–H 1.16"]}, {"between": ["intermediate 1", "an intermediate with the bond whole, and a new group other than water on the metal"], "is_a_saddle": true, "energy_kJ_per_mol": -14.1, "changing_bonds_ang": ["Ti–F 3.01"]}, {"between": ["intermediate 4", "intermediate 1"], "is_a_saddle": true, "energy_kJ_per_mol": -1.8, "changing_bonds_ang": ["Ti–F 3.04", "F–H 1.01", "O–H 1.42"]}, {"between": ["intermediate 2", "an intermediate with the bond whole, and a new group other than water on the metal"], "is_a_saddle": true, "energy_kJ_per_mol": 1.7, "changing_bonds_ang": ["Ti–F 2.26", "F–H 1.11", "O–H 1.25"]}, {"between": ["intermediate 4", "an intermediate with the bond whole, and a new group other than water on the metal"], "is_a_saddle": true, "energy_kJ_per_mol": 2.4, "changing_bonds_ang": ["O–H 1.66", "Ti–F 2.19", "F–H 1.18", "O–H 1.17"]}]}, "starts_in_the_search": 27240, "series": ["M(OH)₂F–OM(OH)₃, in which what changes is the element M", "Ti(OH)₂F–OTi(OH)₃ with each etchant"], "structures_ang": {"the separate cluster": ["O -1.925 -0.569 -0.131", "Ti -0.683 -0.409 -1.431", "O -1.068 0.923 -2.610", "O -0.479 -1.943 -2.391", "O 0.846 -0.020 -0.483", "Ti 1.305 0.154 1.232", "O 1.977 1.783 1.598", "O -0.243 -0.149 2.154", "F 2.538 -1.098 1.671", "H -1.635 -0.459 0.803", "H -1.525 1.748 -2.380", "H -0.603 -2.835 -2.029", "H 1.986 2.567 1.023", "H -0.491 0.308 2.975"], "the reactants' complex": ["O 0.876 -1.484 -1.777", "Ti -0.884 -0.853 -1.486", "O -0.966 -2.825 -0.241", "O -2.350 -1.640 -2.316", "O -1.001 -0.131 0.174", "Ti -0.088 -0.005 1.776", "O -1.523 0.581 2.777", "O 0.472 1.969 1.118", "F 1.195 0.384 3.092", "F 0.409 4.931 -1.950", "F 0.365 2.666 -1.333", "O -0.809 0.647 -2.505", "O -0.135 -1.860 2.123", "O 1.813 -0.538 0.625", "H 1.386 -1.035 -2.469", "H -0.409 -3.542 -0.581", "H -2.699 -2.470 -1.958", "H -1.397 0.801 3.713", "H 1.292 2.329 1.490", "H 0.389 3.954 -1.685", "H 0.442 2.235 0.148", "H -0.371 1.459 -2.132", "H 0.632 -2.280 2.543", "H -0.614 -2.610 0.666", "H 2.375 0.233 0.454", "H 1.604 -0.916 -0.268"], "saddle 1": ["O 0.975 0.376 -2.851", "Ti 0.371 -0.607 -1.393", "O 0.682 -2.307 -2.038", "O 2.466 -0.430 -0.684", "O 0.114 -1.166 0.422", "Ti -0.933 -1.125 1.834", "O -0.062 -1.192 3.461", "O -2.159 0.208 1.757", "F -1.868 -2.691 1.820", "F 0.772 1.149 2.174", "F 2.840 0.230 1.843", "O -2.457 1.678 -0.540", "O 0.305 1.467 -0.426", "O -1.468 -0.453 -1.812", "H 1.476 1.203 -2.799", "H 0.911 -2.435 -2.972", "H 2.630 -0.208 0.269", "H 0.523 -0.437 3.644", "H -2.340 0.783 0.973", "H 1.851 0.679 2.034", "H 3.024 0.171 -1.201", "H -3.225 2.144 -0.901", "H -0.597 1.838 -0.510", "H 0.454 1.397 0.549", "H -2.023 -1.187 -1.505", "H -2.263 0.915 -1.147"], "intermediate 1": ["O 0.869 1.590 -1.997", "Ti 0.371 -0.245 -1.800", "O -1.405 -0.164 -2.093", "O 0.147 -2.409 -1.222", "O 0.926 -0.179 -0.052", "Ti 0.972 0.635 1.573", "O 0.377 -0.823 2.565", "O -1.051 1.278 1.175", "F 2.777 0.453 1.891", "F -2.724 -0.253 0.095", "F 0.757 1.912 2.944", "O -1.362 -2.337 0.978", "O 1.465 2.440 0.396", "O 1.231 -0.905 -3.298", "H 0.723 2.066 -2.828", "H -2.004 -0.190 -1.279", "H -0.287 -2.959 -1.893", "H 0.153 -0.718 3.503", "H -1.740 0.657 0.756", "H -0.755 -1.888 1.609", "H -1.957 -1.605 0.670", "H -1.474 1.704 1.935", "H -0.421 -2.474 -0.397", "H 0.997 3.246 0.660", "H 2.181 -1.101 -3.321", "H 1.236 2.271 -0.569"], "saddle 2": ["O 0.923 2.036 -2.234", "Ti 1.636 1.257 -0.703", "O 3.472 1.268 -0.808", "O 1.076 2.072 0.778", "O 1.009 -0.432 -0.605", "Ti -0.039 -1.731 0.145", "O -1.692 -0.798 -0.753", "O 0.016 -3.108 -1.013", "F 1.278 -2.237 1.355", "F -1.332 -2.206 1.376", "F -0.399 0.521 2.046", "O 0.997 -0.857 3.804", "O -2.744 0.840 1.046", "O -1.275 0.586 -2.987", "H 0.742 2.988 -2.290", "H 4.045 1.429 -0.041", "H 0.462 1.492 1.362", "H -2.204 -0.197 -0.136", "H 0.604 -3.119 -1.787", "H -1.880 0.749 1.542", "H 0.438 -0.284 3.222", "H 1.295 -1.539 3.177", "H -3.414 0.428 1.611", "H -1.525 -0.284 -1.595", "H -1.020 0.000 -3.715", "H -0.469 1.128 -2.795"], "intermediate 2": ["O -0.215 -1.072 -1.700", "Ti -0.706 1.157 -1.422", "O 0.954 1.512 -2.224", "O -2.375 0.201 -0.355", "O 0.132 0.876 0.305", "Ti 0.460 -0.193 1.652", "O 0.898 -1.824 3.525", "O -1.380 -0.749 1.887", "F 2.367 -0.075 1.687", "F 0.380 0.974 3.105", "F 0.743 -1.822 0.653", "O 3.229 0.573 -0.893", "O -1.722 0.880 -2.944", "O -1.317 2.861 -1.066", "H 0.440 -1.201 -2.402", "H 1.023 1.456 -3.190", "H -2.092 -0.237 0.508", "H 0.732 -2.736 3.237", "H -1.577 -1.668 2.120", "H -2.049 0.032 -3.277", "H 2.935 0.349 0.012", "H 2.419 0.897 -1.348", "H 0.285 -1.686 4.264", "H -2.879 -0.458 -0.855", "H -0.875 3.404 -0.394", "H 0.191 -1.453 -0.883"], "saddle 3": ["O -1.178 0.286 -3.128", "Ti -0.420 1.192 -0.944", "O 1.202 1.766 -1.824", "O -2.042 -0.119 -0.315", "O -0.036 1.582 0.622", "Ti 0.295 -1.019 2.615", "O 0.506 -2.304 3.881", "O -1.528 -0.716 2.214", "F 0.244 -2.220 1.154", "F 1.937 -0.425 1.977", "F 0.258 0.383 3.815", "O 3.070 0.176 -0.582", "O 0.498 -0.853 -1.125", "O -1.647 2.535 -1.491", "H -1.372 0.980 -3.777", "H 1.234 1.616 -2.782", "H -1.897 -0.420 0.630", "H 0.414 -3.245 3.655", "H -1.959 -0.030 2.748", "H 1.473 -0.739 -1.105", "H 2.522 0.890 -0.993", "H 2.750 0.107 0.338", "H 0.309 -1.429 -0.350", "H -2.215 -0.913 -0.844", "H -1.903 3.201 -0.837", "H -0.516 -0.281 -3.554"], "the products' complex": ["O -3.010 -0.398 -0.790", "Ti -1.818 -1.707 -0.439", "O -2.489 -3.397 -0.671", "O -1.229 -1.567 1.257", "O -0.373 -1.373 -1.549", "Ti 1.198 1.376 1.081", "O -0.251 0.846 1.767", "O 0.568 1.080 -0.992", "F 0.811 3.163 0.670", "F 2.219 1.782 2.586", "F 2.096 -0.278 0.776", "O -2.555 1.818 0.670", "O 2.046 -2.388 -0.857", "O 3.249 2.077 -0.122", "H -2.940 0.456 -0.275", "H -3.169 -3.635 -1.321", "H -0.837 -0.683 1.530", "H -0.091 1.728 -1.284", "H 0.196 0.183 -1.227", "H 1.990 -3.197 -0.326", "H -3.195 1.968 1.382", "H 0.475 -1.862 -1.376", "H 3.622 1.360 -0.658", "H -1.728 1.510 1.125", "H 3.080 2.795 -0.753", "H 2.136 -1.657 -0.203"], "saddle 4": ["O 1.178 1.735 -2.385", "Ti 0.671 0.018 -1.915", "O -1.070 0.018 -2.381", "O 1.236 -1.368 -3.012", "O 0.419 -0.256 -0.073", "Ti 0.627 0.995 1.444", "O 0.259 0.134 2.818", "O -1.271 1.658 0.768", "F 2.516 0.863 1.251", "F -2.854 0.154 -0.490", "F 0.786 2.793 1.934", "O -1.425 -1.773 0.317", "O 2.882 -0.071 -1.210", "O -1.503 -1.894 2.973", "H 0.500 2.328 -2.746", "H -1.823 0.107 -1.729", "H 2.177 -1.601 -3.021", "H -1.075 -2.678 3.350", "H -1.941 1.063 0.289", "H -1.515 -1.904 1.305", "H -2.143 -1.120 0.042", "H -1.764 2.278 1.326", "H -0.458 -1.069 0.147", "H 2.921 0.298 -0.297", "H -0.827 -1.169 3.034", "H 3.497 0.461 -1.739"], "intermediate 3": ["O 0.968 1.670 -1.060", "Ti 0.492 -0.132 -1.316", "O -1.241 0.065 -1.732", "O 1.180 -0.583 -2.970", "O 0.254 -0.213 0.693", "Ti 0.646 1.433 1.743", "O 0.325 1.029 3.314", "O -1.330 1.972 1.108", "F 2.514 1.047 1.554", "F -2.900 0.209 0.222", "F 0.944 3.285 1.721", "O -1.778 -2.031 0.894", "O 2.588 -0.551 -0.581", "O 0.213 -2.312 -0.971", "H 0.270 2.327 -1.203", "H -1.953 0.146 -1.025", "H 1.997 -1.071 -3.146", "H -0.540 -2.466 -0.352", "H -1.990 1.262 0.804", "H -2.156 -2.464 1.672", "H -2.342 -1.230 0.695", "H -1.813 2.605 1.659", "H -0.375 -0.884 1.036", "H 2.739 -0.005 0.228", "H -0.001 -2.798 -1.783", "H 3.292 -0.310 -1.203"], "saddle 5": ["O -2.319 -0.588 -0.924", "Ti -0.944 1.046 -0.206", "O -2.283 2.191 -0.776", "O 0.508 2.254 -0.119", "O 0.299 -0.534 -0.369", "Ti 0.638 -2.338 0.529", "O 1.582 -3.009 -0.644", "O 1.989 -1.256 1.741", "F -1.185 -2.747 0.124", "F 0.667 -3.625 1.893", "F -0.263 -0.929 2.806", "O -0.387 0.926 -2.629", "O -1.307 0.808 1.495", "O 2.817 1.039 0.651", "H -2.014 -1.455 -0.559", "H -2.539 2.315 -1.702", "H 0.838 -0.463 -1.172", "H 0.633 2.894 -0.837", "H 2.334 -0.407 1.336", "H -3.243 -0.479 -0.651", "H -0.495 1.782 -3.074", "H -1.016 0.334 -3.072", "H 1.291 -0.976 2.401", "H -0.865 0.064 2.105", "H 1.995 1.525 0.376", "H 3.267 1.627 1.275"], "intermediate 4": ["O 2.259 -0.439 0.843", "Ti 0.259 -0.404 1.780", "O 0.714 1.177 2.617", "O 0.937 -1.580 3.048", "O -0.136 0.491 0.001", "Ti -1.537 0.196 -1.463", "O -1.486 -1.484 -1.461", "O 2.233 -0.411 -1.840", "F -0.112 0.603 -2.702", "F -2.818 0.605 -2.779", "F -2.838 0.507 -0.069", "O 0.037 -2.235 0.526", "O -1.538 -0.504 2.116", "O -1.382 2.710 -1.246", "H 2.270 -0.416 -0.156", "H 0.042 1.847 2.815", "H 0.119 1.425 0.020", "H 1.070 -2.525 2.884", "H 2.946 0.096 -2.255", "H 2.841 -1.166 1.113", "H 0.876 -2.568 0.173", "H -0.541 -2.041 -0.274", "H 1.396 -0.008 -2.174", "H -2.125 -0.123 1.423", "H -1.308 3.161 -2.102", "H -2.177 3.087 -0.837"], "saddle 6": ["O -0.273 -3.301 3.331", "Ti -0.578 -1.894 2.185", "O -2.359 -1.596 2.165", "O 0.039 -2.261 0.527", "O 0.337 -0.394 2.700", "Ti 0.918 1.448 0.484", "O 1.428 -0.195 -0.398", "O 1.203 2.753 -0.688", "F 0.180 2.270 1.993", "F 2.561 1.413 1.347", "F -0.826 0.952 -0.028", "O 0.507 2.413 -3.213", "O -3.257 -0.194 0.032", "O 0.489 -0.291 -2.947", "H 0.602 -3.701 3.458", "H -2.785 -1.140 1.388", "H 0.574 -1.528 0.101", "H 0.866 -0.315 -2.030", "H 0.956 2.676 -1.664", "H 2.370 -0.415 -0.321", "H 1.198 2.690 -3.834", "H 0.516 1.420 -3.233", "H -0.033 0.460 2.982", "H -3.367 -0.743 -0.760", "H 1.122 -0.777 -3.495", "H -2.387 0.250 -0.084"]}, "run_times": ["search by a learned potential (OrbMol-v2) plus a model of solvation, 3 runs (26 atoms): 600 to 869 s each on 32 vCPUs (AMD EPYC, Intel Xeon).", "convergence of saddles, with the descents to their ends, by B3LYP-D4 in C-PCM water, in PySCF, 29 runs (26 atoms): 462 to 2,726 s each on 16 vCPUs (AMD EPYC, Intel Xeon).", "relaxation of the lowest candidates by B3LYP-D4 in C-PCM water, in PySCF, 18 runs (26 atoms): 107 to 832 s each on 16 vCPUs (AMD EPYC, Intel Xeon).", "search by a learned potential (OrbMol-v2) plus a model of solvation, 6 runs (12 to 26 atoms): 125 to 3,217 s each on 16 vCPUs (AMD EPYC, Intel Xeon).", "vibrations by B3LYP-D4 in C-PCM water, in PySCF, 19 runs (26 atoms): 607 to 1,281 s each on 32 vCPUs (AMD EPYC, Intel Xeon).", "def2-TZVPD single points in PySCF, in four functionals in SMD water, and in ωB97M-V also in C-PCM and a vacuum, 33 runs (26 atoms): 819 to 1,373 s each on 8 vCPUs (AMD EPYC, Intel Xeon).", "relaxation of the lowest candidates by B3LYP-D4 in C-PCM water, in PySCF (14 atoms): 342 s on 8 vCPUs (AMD EPYC).", "vibrations by B3LYP-D4 in C-PCM water, in PySCF (14 atoms): 234 s on 16 vCPUs (AMD EPYC).", "relaxation of the lowest candidates by B3LYP-D4 in C-PCM water, in PySCF, 7 runs (2 to 12 atoms): 12 to 244 s each on 4 vCPUs (AMD EPYC, Intel Xeon).", "vibrations by B3LYP-D4 in C-PCM water, in PySCF, 6 runs (2 to 12 atoms): 7 to 189 s each on 4 vCPUs (AMD EPYC, Intel Xeon).", "def2-TZVPD single points in PySCF, in four functionals in SMD water, and in ωB97M-V also in C-PCM and a vacuum, 6 runs (2 to 14 atoms): 11 to 505 s each on 4 vCPUs (AMD EPYC, Intel Xeon).", "search by a learned potential (OrbMol-v2) plus a model of solvation, 3 runs (2 to 9 atoms): 11 to 205 s each on 4 vCPUs (AMD EPYC, Intel Xeon)."]}